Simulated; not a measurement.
{"property": "XPS core-level shifts at a defect", "host": "α-Al₂O₃", "formula": "Al2O3", "space_group": "R-3c", "defect": "Cl on a site of O next to N on a site of O", "symbol": "Cl_O–N_O(+2)", "charge": 2, "series": ["Core-level shifts of N in α-Al₂O₃", "Core-level shifts of Cl in α-Al₂O₃", "Core-level shifts of the host's atoms around a guest on a site of O next to N on a site of O in α-Al₂O₃"], "method": "Every value is calculated by DFT, and not measured, in the plane-wave PAW program VASP 6.6.1. The cell has 190 sites, on a lattice from r²SCAN in our DFT code, with one mean-value k-point, a cutoff of 410 eV and the PAW files Al_GW, Cl_GW, N and O. The start is the lowest state of this charge in an earlier search of many sites, shapes and spins, in r²SCAN and HSE06. Its relaxation is in the meta-GGA r²SCAN, as a closed shell. That state's bonds, charges and core levels are used to choose at most three atoms, within 5.5 Å of the defect. On that structure, r²SCAN, the screened hybrid HSE06 and the GGA PBEsol give each one's binding energy as the difference of two total energies (ΔSCF), without and with a whole core hole. Its electron leaves the cell, the valence electrons relax, and the atoms and the other core electrons are held. The hole has no spin, and there is no spin–orbit coupling. Such an energy holds a constant of the PAW file, so only its shift is given, from a reference in the same supercell. Our own code aligns each cell with the perfect one by its far atoms' core levels, and takes out the potential of a charged defect's images, as Kumagai and Oba's point charges (Phys. Rev. B 89, 195205) in the crystal's calculated static permittivity. Bader charges are from critic2, with the smooth valence density summed in the whole density's basins, so they can differ from all-electron ones. The warm-ups start from neutral atoms' density, which in a charged cell draws a harmless warning from VASP's mixer (BRMIX).", "definitions": "A positive shift is to a higher binding energy. It's that between two peaks of one sample, with one Fermi level, in the limit of few defects. A defect that moves the Fermi level also moves all the peaks together, which isn't counted. A charged defect's own potential is counted, with no screening by free carriers or by a nearby defect of the other sign. The initial-state part is from the Kohn–Sham core level in the ground state, and the screening part is the rest, which is negative where the electrons screen the hole better than at the reference. The final state is the one that an SCF with a closed shell reached, and there are no satellites, widths or intensities. Few atoms lie beside a dilute defect, so a shift doesn't show that its peak could be seen. A small v is a vacancy.", "lab_check": "This method missed its lab check, whose mark was a mean miss of 25%. On 36 shifts of a host's atom with one or two known bonds changed, r²SCAN's mean miss was 0.63 eV, or 56% of the measured shifts' mean size (59% in HSE06 and 52% in PBEsol). Of the 34 that were measured at 0.3 eV or more, it gave 33 the right sign and 1 almost no shift, but it gave the smaller shift of Si–H in silicon the wrong sign. All are lines of O, C, Si, Ge or As, so no metal's line was checked, and none was measured at a lone defect in a bulk crystal. They are of the same bond at a surface, at an interface or in a film, where its strain, screening and charge differ. Our shift was too large in 13 of the 14 where our defect was charged (mostly O–H), and too small in 15 of the 22 where it was neutral. On 6 shifts between two forms of a guest, mostly in heavily doped or implanted samples, r²SCAN's mean miss was 2.55 eV (89%), with every sign right. Most of that miss is from two shifts in SiO₂ between forms of opposite charge, which it made about 2.5 times too large.", "known_error": "In our tests in r²SCAN, a cell about twice as large moved 35 shifts at 16 charged defects by a mean 0.02 eV (1.5% of their mean size) and at most 0.08, and 12 shifts at 6 neutral ones by a mean 0.04 eV (6%) and at most 0.15, at a deep defect in silicon. A cutoff of 600 eV with harder PAW files for the light elements moved 20 shifts by a mean 0.01 eV (0.7%). Like atoms' core levels in the perfect cells differ by up to 0.04 eV, and mostly by under 0.01, so a shift of under 0.1 eV means little. Searching 61 defects again, with three times the random moves, found a lower state at 7 of their 183 stable charges (4%).", "notes": ["In our tests on a few gas molecules, the frozen core of this PAW file for Al put two Al 2p shifts a mean 0.15 eV (12%) off all-electron ΔSCF's in PySCF."], "lines": [{"line": "N 1s", "atom": "N1", "which": "the defect's own N", "neighbours_in_r²SCAN": "1 Cl at 1.80 Å and 4 Al at 1.98 to 2.23 Å", "Bader_charge_in_r²SCAN_e": -1.36, "against": "the line of N_O(-1) in the same crystal", "note": "With the hole the far atoms feel only part of the charge that they do of a hole in the perfect crystal (55% in r²SCAN and 71% in HSE06). So some charge may have fallen towards that hole, or another final state may lie close by, and this shift is less sure.", "shift_eV": {"r²SCAN": 5.35, "HSE06": 5.71}, "no_value": {"PBEsol": "With the core hole, the far atoms feel about half of the usual charge or less, by a rough test of ours. So unless a filled defect level is only polarised, the valence band may have given the defect much of an electron, leaving a hole spread over the cell, whose energy this cell can't give."}, "agreement_between_methods": "The two methods agree on the sign. They span 0.36 eV, or 7% of their mean size.", "parts_in_r²SCAN_eV": {"initial_state": 6.09, "screening": -0.74}, "alignment_and_images_included_in_r²SCAN_eV": 1.1, "reference_sites_in_r²SCAN": [{"neighbours": "4 Al at 1.82 to 1.89 Å", "Bader_charge_e": -2.32}]}, {"line": "Cl 2p", "atom": "Cl2", "which": "the defect's own Cl", "neighbours_in_r²SCAN": "1 N at 1.80 Å and 3 Al at 2.14 to 2.30 Å", "Bader_charge_in_r²SCAN_e": -0.43, "against": "the line of Cl_O(+1) in the same crystal", "note": "With the hole the far atoms feel only part of the charge that they do of a hole in the perfect crystal (67% in PBEsol). So some charge may have fallen towards that hole, or another final state may lie close by, and this shift is less sure.", "shift_eV": {"r²SCAN": 1.91, "HSE06": 2.07, "PBEsol": 1.81}, "agreement_between_methods": "The three methods agree on the sign. They span 0.26 eV, or 13% of their mean size.", "parts_in_r²SCAN_eV": {"initial_state": 2.55, "screening": -0.64}, "alignment_and_images_included_in_r²SCAN_eV": 0.34, "reference_sites_in_r²SCAN": [{"neighbours": "4 Al at 2.13 to 2.26 Å and 8 O at 2.66 to 2.76 Å", "Bader_charge_e": -0.91}]}, {"line": "Al 2p", "atom": "Al5", "which": "the Al whose bonds the defect changes most, or one of several such, which is on or near a site of its own, 2.1 Å from the nearest part of the defect", "neighbours_in_r²SCAN": "3 O at 1.73 to 1.77 Å, 1 N at 2.11 Å and 1 Cl at 2.14 Å", "Bader_charge_in_r²SCAN_e": 2.47, "against": "the line of Al in the perfect crystal", "shift_eV": {"r²SCAN": 1.06, "HSE06": 1.1, "PBEsol": 1.0}, "agreement_between_methods": "The three methods agree on the sign. They span 0.10 eV, or 9% of their mean size.", "parts_in_r²SCAN_eV": {"initial_state": 1.17, "screening": -0.11}, "alignment_and_images_included_in_r²SCAN_eV": 0.75, "reference_sites_in_r²SCAN": [{"neighbours": "6 O at 1.86 to 1.97 Å", "Bader_charge_e": 2.51}]}], "structure_in_r²SCAN": {"shape": "One N lies on a 4-fold site of O, with 1 Cl at 1.80 Å and 4 Al at 1.98 to 2.23 Å. One Cl lies 0.73 Å from a 4-fold site of O, with 1 N at 1.80 Å, 3 Al at 2.14 to 2.30 Å and 4 O at 2.51 to 2.71 Å. Those two atoms are 1.80 Å apart.", "largest_force_eV_per_Å": 0.02, "triplet_above_the_closed_shell_at_this_structure_and_k_point_eV": 2.63, "nearest_and_most_shifted_atoms": {"columns": "atom, x, y and z (Å from the defect's middle), Bader charge (e), and initial-state shift (eV; Al 2p, Cl 2p, N 1s and O 1s) from its own site in the perfect crystal, or for one of the defect's own atoms from its reference", "rows": ["N1 -0.540 -0.097 0.711 -1.36 +6.09", "Cl2 0.540 0.097 -0.711 -0.43 +2.55", "Al3 -2.385 -0.009 -0.002 +2.50 +0.77", "Al4 0.135 1.397 1.837 +2.50 +0.67", "Al5 -0.230 -1.872 -0.380 +2.47 +1.17", "Al6 0.216 -1.465 2.295 +2.50 +0.81", "Al7 -0.094 1.555 -2.270 +2.49 +0.97", "Al8 2.609 -0.115 0.263 +2.50 +1.05", "O9 1.808 1.431 0.990 -1.66 +0.82", "O10 -1.663 1.275 -1.341 -1.66 +0.77", "O11 1.615 -1.489 1.011 -1.65 +0.53", "O12 -1.661 -1.375 -1.292 -1.67 +0.99", "O13 -0.633 -2.847 0.991 -1.68 +1.18", "O14 0.851 0.060 3.102 -1.67 +0.69", "O15 0.797 2.821 -1.264 -1.66 +0.77", "O16 -0.816 2.706 0.912 -1.67 +0.63", "O17 3.130 1.148 -1.234 -1.66 +1.08", "Al18 2.606 -0.038 -2.665 +2.49 +1.02", "O19 3.136 -1.283 -1.207 -1.67 +1.06", "O20 1.515 1.300 -3.351 -1.66 +1.10", "O21 0.819 -2.982 -1.233 -1.67 +1.03"]}, "references": {"Cl_O(+1)": "One Cl lies on a 4-fold site of O, with 4 Al at 2.13 to 2.26 Å and 8 O at 2.66 to 2.76 Å.", "N_O(-1)": "One N lies on a 4-fold site of O, with 4 Al at 1.82 to 1.89 Å."}, "primitive_cell_Å": ["-4.7596 0.0000 0.0000", "2.3798 -4.1219 0.0000", "-2.3798 1.3740 4.3321"], "supercell_matrix": [[-2, -3, -1], [0, 2, -1], [3, 0, -1]], "nearest_image_Å": 12.7}, "run_times": ["r²SCAN relaxation in VASP, with core levels and a triplet's single point, 3 runs (190 atoms): 639 to 969 s each on 16 vCPUs (AMD EPYC, Intel Xeon).", "r²SCAN relaxation of the perfect cell in VASP, with core levels and Bader charges (190 atoms): 284 s on 16 vCPUs (AMD EPYC).", "r²SCAN single point in VASP, and its Bader charges in critic2, 4 runs (190 atoms): 181 to 329 s each on 16 vCPUs (AMD EPYC, Intel Xeon).", "r²SCAN single points without a core hole and with each, in VASP, from a semilocal warm-up, 5 runs (190 atoms): 305 to 659 s each on 16 vCPUs (AMD EPYC, Intel Xeon).", "HSE06 single point without a core hole, in VASP, from a semilocal warm-up, 4 runs (190 atoms): 737 to 1,418 s each on 16 vCPUs (AMD EPYC, Intel Xeon).", "HSE06 single point with a core hole, in VASP, from a semilocal warm-up, 7 runs (190 atoms): 929 to 1,740 s each on 16 vCPUs (AMD EPYC, Intel Xeon).", "PBEsol single points without a core hole and with each, in VASP, from a semilocal warm-up, 5 runs (190 atoms): 177 to 925 s each on 16 vCPUs (AMD EPYC).", "PBEsol single point without a core hole, in VASP, from a semilocal warm-up (190 atoms): 63 s on 16 vCPUs (Intel Xeon)."]}